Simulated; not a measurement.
{"formula": "Ag6Mo10O33", "space_group": "P-1", "property": "the electronic and static permittivities, Born charges and optical vibrations at Γ", "method": {"name": "the dielectric response, starting from the crystal as relaxed in PBEsol", "program": "our DFT code", "run_in": "PBEsol", "as_run": ["Our DFT code calculated the response to a field and the vibrations at Γ by perturbation theory in PBEsol, for the relaxed crystal. The k-mesh may be coarse for the vibrations. It wasn't refined further, since a small error in their forces would change the static permittivity by under 4%."], "by_quantity": ["birefringence: PBEsol, of the electrons alone, at long wavelengths; in size", "refractive index: PBEsol, of the electrons alone, at long wavelengths"], "in_general": "Perturbation theory gives the electronic permittivity and, except in most magnets, the Born charges. Where it can't take the ground state's functional, another stands in. Harmonic vibrations give the ions' part. Against measurements, r²SCAN's electronic permittivity was typically 5% off (HSE06's 2%), at worst 31% high or 66% low, and the top frequency 3%. Across 120 crystals, r²SCAN's static permittivity was typically 4% off below 20, and 21% above. Our DFT code gives the electrons' response and force constants. A repeat uses VASP. Our own scripts take slopes where runs give only forces or Berry phases, impose symmetry and sum rules, find the modes, and apply Gonze and Lee's formulas."}, "caution": "Some of these results are doubtful; see the notes after them.", "values": {"electronic_permittivity": 5.61, "static_permittivity": 15.5, "refractive_index": 2.369, "birefringence": 0.409, "lowest_optical_vibration_at_Γ_in_cm⁻¹": 37, "highest_vibration_at_Γ_without_the_longitudinal_shift_in_cm⁻¹": 944, "highest_vibration_at_Γ_with_the_longitudinal_shift_in_cm⁻¹": 944}, "structure": {"cell": {"a": 7.498, "b": 8.673, "c": 11.444, "alpha": 73.64, "beta": 75.44, "gamma": 72.63}, "sites": [["Ag", "2i", 0.236, 0.3904, 0.1735], ["Ag", "2i", 0.3515, 0.0108, 0.2447], ["Ag", "2i", 0.5441, 0.3632, 0.703], ["Mo", "2i", 0.062, 0.7756, 0.5386], ["Mo", "2i", 0.1585, 0.2042, 0.9369], ["Mo", "2i", 0.1794, -0.0011, 0.6841], ["Mo", "2i", 0.2769, 0.811, 1.0019], ["Mo", "2i", 0.4371, 0.2227, 0.4608], ["O", "1a", 0, 0, 0], ["O", "2i", 0.0371, 0.0026, 0.3759], ["O", "2i", 0.0145, 0.6397, 0.6777], ["O", "2i", 0.1084, 0.168, 0.7508], ["O", "2i", 0.1006, 0.673, 0.059], ["O", "2i", 0.1876, 0.1945, 0.0851], ["O", "2i", 0.1785, 0.6548, 0.4333], ["O", "2i", 0.1957, 0.1679, 0.4939], ["O", "2i", 0.2001, 0.8352, 0.8114], ["O", "2i", 0.2743, 0.3513, 0.8437], ["O", "2i", 0.2877, 0.8263, 0.556], ["O", "2i", 0.3067, 0.8217, 0.1453], ["O", "2i", 0.3512, 0.0099, 0.9067], ["O", "2i", 0.3936, 0.3419, 0.5667], ["O", "2i", 0.4109, 0.3662, 0.3217], ["O", "2i", 0.4499, -0.0053, 0.6222], ["O", "2i", 0.4805, 0.6726, 0.951]], "relaxed_in": "PBEsol", "starting_structure": "a calculated one from the Materials Project"}, "notes_on_the_results": {"notes": ["Our DFT code calculated the response to a field and the vibrations at Γ by perturbation theory in PBEsol, for the relaxed crystal. The k-mesh may be coarse for the vibrations. It wasn't refined further, since a small error in their forces would change the static permittivity by under 4%.", "Electronic permittivity ε∞, with the ions held: principal values of 4.45, 6.05 and 6.34, with a mean of 5.61. Well below the gap and above the vibrations, the mean gives a refractive index of 2.369, and the birefringence is 0.409.", "Born charges in e, as means over directions, with their range over an element's sites: Ag +1.14 to +1.33, Mo +4.53 to +5.61, O −2.86 to −1.18.", "Static permittivity, with the ions free and the cell held: principal values of 9.24, 14.1 and 23.1, with a mean of 15.5. Of the 9.84 that the ions add to the mean, 1.15 comes from the vibration at 90 cm⁻¹ (kinetic energy 43% Ag, 31% Mo and 27% O) and 0.98 from that at 88 cm⁻¹ (41% Ag, 37% Mo and 22% O). The lowest vibration that adds 0.1 or more is at 45 cm⁻¹ (64% Ag, 23% Mo and 14% O), and adds 0.22. The polar vibrations' mean frequency, weighted by what each adds and taken over inverse squares, is 109 cm⁻¹.", "Optical vibrations at Γ, without the longitudinal shift, run from 37 to 944 cm⁻¹, and number 144. The lowest one's kinetic energy is 65% Ag, 24% Mo and 11% O, and the highest one's 89% O and 11% Mo. With the field that a long polar wave brings, the polar vibrations reach 939 cm⁻¹ at most, so the highest frequency is still the 944 of one that isn't polar."]}, "run_times": {"this_calculation": ["Our DFT code, PBEsol DFPT Γ-point phonons, permittivity and Born charges with their ground state (49 atoms, 24 k-points, 24-point k-mesh for the density and further k-points of its own for the field's response): 4.8 min on 16 vCPUs (AMD EPYC)."]}}